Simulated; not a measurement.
{"formula": "Pd3AuTe6", "space_group": "R3", "property": "Bader charges", "method": {"name": "r²SCAN+rVV10, with Bader's analysis of the density", "program": "our DFT code", "known_error": "In our tests on over 100 crystals, our DFT code's and VASP's mean charges of an element differed by 0.01 e in the median, and by about 0.3 e at most, in perchlorates, where our DFT code's match a calculation with all the electrons."}, "notes": ["A Bader charge is not an oxidation state: in a salt it's usually smaller, and in an alloy it also counts how the atoms share the space.", "Our own script averages the atoms' charges, and gives any maximum of the density on a bond between two like atoms of a non-metal or metalloid to those atoms.", "Electrons between the atoms, as in an electride, count as an atom's unless the density has a maximum there.", "The values leave out spin–orbit coupling."], "values": {"mean_charges_e": {"Pd": -0.15, "Au": -0.24, "Te": 0.11}, "mean_basin_volumes_Å3": {"Pd": 18.6, "Au": 22.6, "Te": 29.1}}, "structure": {"cell": {"a": 7.006, "c": 17.835}, "sites": [["Pd", "3a", 0, 0, 0], ["Pd", "3a", 0, 0, 0.1984], ["Pd", "3a", 0, 0, 0.5047], ["Au", "3a", 0, 0, 0.7055], ["Te", "9b", 0.014, 0.3058, 0.1015], ["Te", "9b", 0.0238, 0.668, 0.2665]], "relaxed_in": "r²SCAN+rVV10", "starting_structure": "a calculated one from the Alexandria database"}, "ground_state": {"method": "r²SCAN+rVV10", "program": "our DFT code", "energy_above_hull_meV_per_atom": 106, "magnetic_order": "none"}, "run_times": {"this_property": ["Our DFT code, r²SCAN+rVV10 single point with Bader charges (10 atoms, 7×7×7 k-mesh): 16 s on 16 vCPUs (AMD EPYC)."]}}